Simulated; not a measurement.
{"formula": "Sb2Te", "space_group": "P-3m1", "property": "phonon spectrum", "method": {"name": "harmonic phonons by finite displacements in r²SCAN+rVV10", "program": "The DFT code for the forces and phonopy 4.13 for the interpolation, with our own scripts for the force constants and sums", "known_error": "In our tests on crystals that r²SCAN makes metals without moments, the entropy at 298 K was typically 2% from the measured one and at worst 13% too low (13 crystals), the highest optical frequency at Γ, without any longitudinal shift, typically 4% and at worst 14% (14), and the zone's boundary wasn't tested."}, "notes": ["The force constants are from frozen waves at 4 distinct wavevectors, on a superlattice that is at least 8 Å across. The softest waves were calculated again with more k-points.", "The band gap in r²SCAN+rVV10 is too small for Born charges, so the LO–TO splitting is left out near Γ, and the top of each band of modes may be too low. So may the highest frequency, and any gap between the bands may be too wide or not be real.", "The sums over the modes are given whether or not the crystal survives to each temperature, and leave out anharmonicity and thermal expansion.", "The k-points can move a metal's low modes far: in our tests a denser mesh raised one by half in one metal, and made a large imaginary one real in another.", "Its gap is so narrow that its electrons were smeared as a metal's are.", "An instability that the Fermi surface causes between the calculated wavevectors could be missed, as could a weak one to a uniform strain.", "The Debye temperature is that of a Debye spectrum with the same mean frequency, and can lie far from the usual one, which rests on the sound waves.", "The dispersion's lines are in the reciprocal axes of the conventional cell, and run from Γ up to the wave that doubles the primitive cell. A point with * is interpolated, which is least sure for the lowest branches, and can make a real mode imaginary. On a superlattice under 10 Å across, a low mode with * can be off by half or more, as one was in our test of HfVGe. Without the LO–TO splitting, its longitudinal modes may be too low at ζ = 0, and any interpolated point is less sure.", "The values leave out spin–orbit coupling."], "caution": "Some of these results are doubtful; see the notes after them.", "structure": {"cell": {"a": 4.31, "c": 17.788}, "sites": [["Sb", "2c", 0, 0, 0.3489], ["Sb", "2d", "1/3", "2/3", 0.11], ["Sb", "2d", "1/3", "2/3", 0.4344], ["Te", "1a", 0, 0, 0], ["Te", "2d", "1/3", "2/3", 0.7948]], "relaxed_in": "r²SCAN+rVV10", "starting_structure": "a calculated one from the Materials Project"}, "values": {"has_imaginary_modes": false, "highest_frequency_cm-1": 175, "optical_frequencies_at_gamma_cm-1": [24, 24, 32, 42, 42, 49, 49, 52, 68, 87, 87, 100, 100, 100, 100, 113, 140, 140, 150, 153, 153, 163, 172, 175], "frequencies_at_zone_boundary_cm-1": {"A": [14, 14, 19, 22, 22, 22, 45, 45, 47, 47, 56, 66, 89, 89, 100, 100, 102, 102, 115, 140, 140, 153, 153, 157, 165, 171, 175], "L": [34, 47, 54, 54, 59, 59, 67, 69, 70, 73, 80, 82, 85, 87, 95, 99, 101, 106, 109, 125, 133, 137, 142, 142, 148, 156, 160], "M": [34, 48, 51, 53, 63, 64, 65, 67, 71, 73, 75, 85, 85, 87, 95, 99, 101, 105, 109, 125, 133, 135, 142, 142, 149, 156, 160]}, "dispersion_cm-1": {"(ζ, 0, 0)": {"ζ = 0": [0, 0, 0, 24, 24, 32, 42, 42, 49, 49, 52, 68, 87, 87, 100, 100, 100, 100, 113, 139, 139, 150, 153, 153, 163, 172, 175], "ζ = 1/4*": [32, 36, 45, 47, 48, 49, 51, 53, 64, 67, 71, 77, 91, 92, 95, 96, 100, 107, 116, 138, 139, 140, 144, 145, 150, 161, 162], "ζ = 1/2": [34, 48, 51, 53, 63, 64, 65, 67, 71, 73, 75, 85, 85, 87, 95, 99, 101, 105, 109, 125, 133, 135, 142, 142, 149, 156, 160]}, "(ζ, ζ, 0)": {"ζ = 0": [0, 0, 0, 24, 24, 32, 42, 42, 49, 49, 52, 68, 87, 87, 100, 100, 100, 100, 113, 139, 139, 150, 153, 153, 163, 172, 175], "ζ = 1/3*": [48, 48, 59, 62, 62, 64, 68, 68, 82, 85, 85, 89, 91, 94, 94, 99, 99, 107, 112, 122, 122, 141, 141, 142, 142, 145, 145], "ζ = 1/2": [34, 48, 51, 53, 63, 64, 65, 67, 71, 73, 75, 85, 85, 87, 95, 99, 101, 105, 109, 125, 133, 135, 142, 142, 149, 156, 160]}, "(0, 0, ζ)": {"ζ = 0": [0, 0, 0, 24, 24, 32, 42, 42, 49, 49, 52, 68, 87, 87, 100, 100, 100, 100, 113, 139, 139, 150, 153, 153, 163, 172, 175], "ζ = 1/4*": [10, 10, 10, 23, 23, 28, 43, 43, 49, 49, 54, 67, 88, 88, 100, 100, 101, 101, 114, 140, 140, 153, 153, 153, 164, 172, 175], "ζ = 1/2": [14, 14, 19, 22, 22, 22, 45, 45, 47, 47, 56, 66, 89, 89, 100, 100, 102, 102, 115, 140, 140, 153, 153, 157, 165, 171, 175]}}, "density_of_states": {"bin_width_cm-1": 10, "percent_of_modes": [0, 0, 1, 4, 8, 10, 10, 7, 7, 12, 7, 3, 3, 6, 12, 6, 2, 0]}, "mean_frequency_cm-1": 94, "mean_frequency_by_element_cm-1": {"Sb": 97, "Te": 89}, "debye_temperature_of_the_mean_frequency_K": 181, "widest_gap_cm-1": 0, "zero_point_energy_meV_per_atom": 17.6, "vibrational_free_energy_meV_per_atom": {"50 K": 16, "100 K": 8, "200 K": -24, "298 K": -67, "600 K": -245, "1000 K": -540}, "vibrational_entropy_J_per_K_mol_atoms": {"50 K": 9.2, "100 K": 21.7, "200 K": 37.5, "298 K": 47.1, "600 K": 64.4, "1000 K": 77.1}, "isochoric_heat_capacity_J_per_K_mol_atoms": {"50 K": 14.3, "100 K": 21.1, "200 K": 23.9, "298 K": 24.4, "600 K": 24.8, "1000 K": 24.9}, "isochoric_specific_heat_at_298_K_J_per_g_K": 0.198, "mean_on_site_force_constant_N_per_m": {"Sb": 81, "Te": 64}, "rms_displacement_along_one_axis_at_298_K_Å": {"Sb": 0.118, "Te": 0.105}, "rms_displacement_along_one_axis_at_0_K_Å": {"Sb": 0.043, "Te": 0.041}, "rms_displacement_by_axis_at_298_K_Å": {"Sb": {"c": 0.138, "perpendicular to c": 0.106}, "Te": {"c": 0.117, "perpendicular to c": 0.099}}}, "measured": ["Measured on Sb2Te (P-3m1): highest zone-centre phonon 162 cm⁻¹ (film, Raman at room temperature)."], "ground_state": {"method": "r²SCAN+rVV10", "program": "dft", "energy_above_hull_meV_per_atom": 5, "magnetic_order": "none"}, "notes_on_the_results": {"notes": ["The zone's boundary is listed only where a wave doubles the cell. The softest mode there has 52% of its kinetic energy on Sb and 48% on Te, and moves the atoms mostly perpendicular to c. Sb moves furthest.", "The spectrum has no gap wider than 6 cm⁻¹.", "The displacements are rough, since they rest on long waves that slide layers, chains or molecules past one another.", "It's calculated as a metal, without LO–TO splitting, so if the real crystal has a gap, the top of each band of modes may be too low.", "The remaining notes are on the crystal's structure and ground state.", "The ground state's bands, in r²SCAN+rVV10, touch or overlap only slightly, and that functional can close a real gap."]}, "run_times": {"this_property": ["r²SCAN+rVV10 single point (9 atoms, 288 k-points): 37 s on 4 vCPUs (AMD EPYC).", "r²SCAN+rVV10 single point, 41 runs: from 40 s (9 atoms, 288 k-points) to 5.6 min (18 atoms, 324 k-points) on 16 vCPUs, summing to 80 min.", "phonopy, phonon spectrum and thermal properties from given force constants (9 atoms): 2 s on 4 vCPUs (AMD EPYC).", "phonopy, phonon density of states from given force constants (9 atoms): 2 s on 4 vCPUs (AMD EPYC).", "phonopy, phonon dispersion from given force constants (9 atoms): 1 s on 4 vCPUs (AMD EPYC).", "Together these used 21 vCPU-hours."]}}